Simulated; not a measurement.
{"series": "Ir(acac)(CO)2* + H* → Ir(CO)2* + Hacac* (Hacac is acetylacetone (enol), C5H8O2) (acac is acetylacetonate, C5H7O2), on the clean faces of conductors", "what_changes": "the face", "about": "These values are gathered from the members' own records, and the series may have further members that aren't given here. A pair of members is compared in the methods that have both. The methods disagree on it if two put it in opposite orders, each by more than any stated margin, and it's otherwise too close to tell if one is within that margin. Signs are counted likewise. A percentage is null where the mean size is within the margin. Agreement between methods doesn't show that they're right.", "quantities": [{"quantity": "the reaction's energy, in eV", "methods_and_checks": ["Plane-wave PAW DFT. rev-vdW-DF2 made the structures and vibrations, from starts that learned potentials proposed, and r²SCAN+rVV10, optB88-vdW and RPBE are single points on those structures. optB88-vdW is close kin to rev-vdW-DF2, so their agreement shows little, and RPBE has no dispersion, so it binds large fragments too weakly. A star marks what is adsorbed. Each fragment is alone in its cell on a clean face, where a film that grows is crowded and rough. Energies are electronic, with no zero-point energy unless they say so. Against 9 binding energies of H, O and small molecules on Ru, Rh and Ir, derived from measurements, the mean absolute error was 0.33 eV (29% of the mean size) in rev-vdW-DF2, 0.49 (43%) in r²SCAN+rVV10, 0.33 (29%) in optB88-vdW and 0.29 (25%) in RPBE. In rev-vdW-DF2, all of them were too strong. RPBE's error is mostly that of NH₃ and two alkanes, which it binds too weakly or not at all. In rev-vdW-DF2, 7 differences between them of over 0.2 eV (0.61 on average) were 25% off, and 100% had the right sign. So rev-vdW-DF2 missed our pass mark (0.2 eV and 25%, with differences under 50% off and 85% right in sign). Trends between faces are barely tested. No measured case had a halogen, a precursor or a large ligand, or was on Mo or a compound. In all 26 whole reactions that were checked against tabulated enthalpies (of metal halides, carbonyls and RuO₄), all four methods put the way from the gaseous precursor to the film too far uphill, by a mean 1.6 to 1.9 eV a molecule (47% to 57% of the mean size). Their spread doesn't show this error, and how it's shared among the steps is unknown."], "members": [{"member": "Ir(100)", "rev-vdW-DF2": -0.46, "r²SCAN+rVV10": -0.44, "optB88-vdW": -0.42, "RPBE": -0.55}, {"member": "Ir(111)", "rev-vdW-DF2": 0.46, "r²SCAN+rVV10": 0.47, "optB88-vdW": 0.54, "RPBE": 0.63}, {"member": "Ir(211)", "rev-vdW-DF2": -0.12, "r²SCAN+rVV10": -0.02, "optB88-vdW": -0.05, "RPBE": -0.34}, {"member": "IrAl(110)", "rev-vdW-DF2": 0.03, "r²SCAN+rVV10": 0.12, "optB88-vdW": 0.0, "RPBE": 0.31}, {"member": "IrSi(011)", "rev-vdW-DF2": -0.85, "r²SCAN+rVV10": -0.78, "optB88-vdW": -0.82, "RPBE": -0.94}], "agreement": {"margin": 0.05, "all methods but RPBE": {"on_each_member's_sign": {"agree": 3, "disagree": 0, "too_close_to_tell": 2}, "on_each_pair's_order": {"agree": 9, "disagree": 0, "too_close_to_tell": 1}}, "all methods": {"on_each_member's_sign": {"agree": 3, "disagree": 0, "too_close_to_tell": 2}, "on_each_pair's_order": {"agree": 9, "disagree": 0, "too_close_to_tell": 1}}, "r²SCAN+rVV10 against rev-vdW-DF2": {"on_each_member's_sign": {"agree": 3, "disagree": 0, "too_close_to_tell": 2}, "on_each_pair's_order": {"agree": 10, "disagree": 0}, "mean_difference": 0.058, "mean_absolute_difference_as_percent_of_the_mean_size": 15.1, "mean_absolute_difference_in_changes_between_members_as_percent_of_their_mean_size": 8.0}, "optB88-vdW against rev-vdW-DF2": {"on_each_member's_sign": {"agree": 3, "disagree": 0, "too_close_to_tell": 2}, "on_each_pair's_order": {"agree": 9, "disagree": 0, "too_close_to_tell": 1}, "mean_difference": 0.038, "mean_absolute_difference_as_percent_of_the_mean_size": 13.0, "mean_absolute_difference_in_changes_between_members_as_percent_of_their_mean_size": 8.4}, "RPBE against rev-vdW-DF2": {"on_each_member's_sign": {"agree": 4, "disagree": 0, "too_close_to_tell": 1}, "on_each_pair's_order": {"agree": 10, "disagree": 0}, "mean_difference": 0.01, "mean_absolute_difference_as_percent_of_the_mean_size": 44.3, "mean_absolute_difference_in_changes_between_members_as_percent_of_their_mean_size": 40.5}}}, {"quantity": "the barrier, as the rise from the reactants to the highest of them, the top and the products, in eV", "methods_and_checks": ["Plane-wave PAW DFT. rev-vdW-DF2 made the structures and vibrations, from starts that learned potentials proposed, and r²SCAN+rVV10, optB88-vdW and RPBE are single points on those structures. optB88-vdW is close kin to rev-vdW-DF2, so their agreement shows little, and RPBE has no dispersion, so it binds large fragments too weakly. A star marks what is adsorbed. Each fragment is alone in its cell on a clean face, where a film that grows is crowded and rough. Energies are electronic, with no zero-point energy unless they say so. Against 15 barriers of small molecules on Ru, Rh, Ir and NiAl, derived from measurements (three are those of functionals that match molecular beams, one of them RPBE), the mean absolute error was 0.41 eV (46% of the mean size) in rev-vdW-DF2, 0.50 (55%) in r²SCAN+rVV10, 0.35 (39%) in optB88-vdW and 0.16 (18%) in RPBE. On average rev-vdW-DF2 put the 7 from the gas 0.56 eV (77%) too low, the 5 splittings on the surface 0.29 eV (31%) too low and the 3 recombinations 0.28 eV (22%) too high. In rev-vdW-DF2, 29 differences between them of over 0.2 eV (0.87 on average) were 58% off, and 86% had the right sign. So rev-vdW-DF2 missed our pass mark (0.2 eV and 25%, with differences under 50% off and 85% right in sign). RPBE met it. Trends between faces are barely tested. No measured case had a halogen, a precursor or a large ligand, or was on Mo or a silicide. In all 26 whole reactions that were checked against tabulated enthalpies (of metal halides, carbonyls and RuO₄), all four methods put the way from the gaseous precursor to the film too far uphill, by a mean 1.6 to 1.9 eV a molecule (47% to 57% of the mean size). Their spread doesn't show this error, and how it's shared among the steps is unknown."], "members": [{"member": "Ir(100)", "r²SCAN+rVV10": 1.05, "optB88-vdW": 0.93, "RPBE": 0.8}, {"member": "Ir(111)", "note": "The saddle's mode hardly changes the reacting Ir–O or O–H distance, so it's mainly another motion, such as a turn, a slide or an approach to the slab. ", "r²SCAN+rVV10": 1.77, "optB88-vdW": 1.74, "RPBE": 1.98}, {"member": "Ir(211)", "r²SCAN+rVV10": 2.19, "optB88-vdW": 1.91, "RPBE": 1.91}, {"member": "IrAl(110)", "r²SCAN+rVV10": 1.51, "optB88-vdW": 1.46, "RPBE": 1.94}, {"member": "IrSi(011)", "note": "On the lowest proposed path DFT couldn't converge this step's saddle, so the barrier is only an estimate, which may be too high or too low.", "r²SCAN+rVV10": 1.52, "optB88-vdW": 1.29, "RPBE": 0.99}]}]}